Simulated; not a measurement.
{"formula": "Cu2FeI4", "space_group": "I-42m", "property": "band gap", "method": {"name": "HSE06, without phonons or spin–orbit coupling, but for the values that name the coupling", "program": "dft", "known_error": "In our tests on 44 magnetic insulators of 3d metals, HSE06 missed the measured gap, mostly an edge of absorption, by 0.7 eV on average, and was usually too wide."}, "notes": ["Whether the gap is direct is judged in the zone of the magnetic cell, which is twice as large as the crystal's primitive cell and folds its bands.", "That is with the moments along c, and is only an estimate, since a magnet's band edges may be other states in the two methods.", "The remaining notes are on the crystal's structure and ground state.", "r²SCAN binds monovalent Cu in halides too weakly against divalent Cu and the metal, by 0.3 to 0.5 eV for each Cu atom in our tests against measurement. So it makes the real CuCl, CuBr and CuI unstable, and halides with less Cu too stable.", "r²SCAN+U+rVV10 can choose the wrong magnetic order, or give one to a crystal that really has none."], "values": {"band_gap_eV": 2.48, "gap_type": "direct", "least_direct_gap_eV": 2.48, "band_gap_with_spin_orbit_eV": 2.38, "sizes_of_the_largest_moments_within_atomic_spheres_μB": {"Fe": 3.58}}, "structure": {"cell": {"a": 5.995, "c": 11.991}, "sites": [["Cu", "4d", 0, 0.5, 0.25], ["Fe", "2a", 0, 0, 0], ["I", "8i", 0.2412, 0.2412, 0.3748]], "relaxed_in": "r²SCAN+U+rVV10 (U = 2.5 eV on Fe)", "starting_structure": "a calculated one, made by putting other elements into a structure from the Materials Project or the Crystallography Open Database and relaxing it with the learned potential PET-OMat"}, "ground_state": {"method": "r²SCAN+U+rVV10", "program": "dft", "energy_above_hull_meV_per_atom": 30, "band_gap_eV": 1.47, "band_gap_with_spin_orbit_eV": 1.37, "magnetic_order": "antiferromagnetic"}, "notes_on_the_results": {"notes": ["The gap with spin–orbit coupling is HSE06's, less the 0.10 eV that the coupling takes from the gap in r²SCAN+U+rVV10 on this structure."]}, "run_times": {"this_property": ["HSE06 single point with band energies (14 atoms, 25 k-points, bands at 5 k-points, spin-polarised): 82 s on 16 vCPUs (AMD EPYC)."]}}